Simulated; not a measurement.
{"formula": "AgFeGe2O6", "space_group": "C2/c", "property": "effective masses", "method": {"name": "r²SCAN+U without spin–orbit coupling or phonons, as the bare bands' conductivity masses, averaged over each edge's carriers at 300 K", "program": "The DFT code and BoltzTraP2 26.3.1"}, "notes": ["A carrier's mass is the harmonic mean over directions.", "The distance to the next band is the least at one k-point, among the states within 0.1 eV of the edge.", "The moments are held in their order, which a real crystal may have lost at 300 K. Another order, even of nearly the same energy, can halve or double a heavy mass.", "Values are capped at 50 mₑ. A heavier mass is only rough, and the interpolation's noise can make it far too light.", "These masses can depend strongly on the U, and with the same U two codes differed by a quarter in one of our tests. Real carriers in such a crystal may hop as small polarons, which are left out.", "The remaining notes are on the crystal's structure and ground state.", "In our tests on oxides, the gap in r²SCAN with a U missed measured ones by 0.5 eV on average, and was about as often too wide as too narrow.", "r²SCAN+U can choose the wrong magnetic order, or give one to a crystal that really has none."], "caution": "Some of these results are doubtful; see the notes after them.", "values": {"electron_mass_mₑ": 28, "electron_masses_by_direction_mₑ": {"at 5° from [101]": 16, "at 20° from c": 32, "along b": "over 50"}, "electron_density_of_states_mass_mₑ": 14, "effective_density_of_conduction_states_at_300_K_per_cm3": 1.3e+21, "distance_to_the_next_conduction_band_of_its_spin_eV": 0.0, "hole_mass_mₑ": 10, "hole_masses_by_direction_mₑ": {"along b": 6.0, "at 21° from the normal to the ab plane": 11, "at 3° from [10−1]": 26}, "hole_density_of_states_mass_mₑ": 11, "effective_density_of_valence_states_at_300_K_per_cm3": 9.2e+20, "distance_to_the_next_valence_band_of_its_spin_eV": 0.0}, "structure": {"cell": {"a": 10.088, "b": 9.043, "c": 5.552, "beta": 107.34}, "sites": [["Ag", "4e", 0, 0.2027, 0.25], ["Fe", "4e", 0, 0.5998, 0.25], ["Ge", "8f", 0.214, 0.0931, 0.7789], ["O", "8f", 0.1047, 0.426, 0.1277], ["O", "8f", 0.1412, -0.0003, 0.9874], ["O", "8f", 0.1482, 0.2703, 0.7232]], "relaxed_in": "r²SCAN+U (U = 2.5 eV on Fe)", "starting_structure": "a calculated one from the Open Quantum Materials Database"}, "ground_state": {"method": "r²SCAN+U", "program": "dft", "energy_above_hull_meV_per_atom": 28, "magnetic_order": "antiferromagnetic"}, "notes_on_the_results": {"notes": ["Electrons: 16.4 mₑ at 5° from [101], 32.3 at 20° from c and 74 along b, with a harmonic mean of 28.5. Their density-of-states mass, with all bands and valleys, is 14.2 mₑ. At the edge's own wavevector, the next band of its spin lies 0.06 eV higher. Among the states within 0.1 eV of the edge, that vertical distance falls to zero.", "The magnetic cell is twice as large as the crystal's primitive cell. That folds the bands, so the next band can be the same one, brought from another wavevector."], "on_the_method": {"known_error": "We have no test on magnets or on bands as narrow as its electrons' and holes', whose masses depend strongly on the functional and the U, and whose real carriers often hop as small polarons."}}, "run_times": {"this_property": ["r²SCAN+U single point with band energies, 8 runs (40 atoms, 84 k-points, spin-polarised): from 33 s (bands at 1 k-point) to 2.5 min (bands at 190 k-points) on 16 vCPUs (AMD EPYC), summing to 14 min.", "BoltzTraP2, band interpolation and Boltzmann transport (40 atoms, 38 bands, 219 irreducible k-points): 9 s on 4 vCPUs (AMD EPYC).", "Together these used 3.6 vCPU-hours."]}}